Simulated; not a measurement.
{"fragment": "O2", "formula": "O2", "face": "Rh(111)", "about": "Part of a network of reactions for the thermal atomic layer deposition of Rh on itself. The slab was cut from the crystal at rev-vdW-DF2's lattice (a = 3.811 Å), and is 6.6 Å thick, with its lowest 50% of atoms held. In rev-vdW-DF2's tests of this slab with Cl, CO and an adatom, a finer k-mesh than the energies' moved an energy of adsorption by up to 0.01 eV (0.6%), a wider cell (where the site was the same) by 0.04 eV (2.1%), and more held layers by 0.06 eV (3.0%), where the percentages are of those energies' mean size. The clean slab has no moment in rev-vdW-DF2, but r²SCAN+rVV10 has a magnetic state that is 3 meV an atom lower, which isn't used.", "method": "Plane-wave PAW DFT. rev-vdW-DF2 made the structures and vibrations, from starts that learned potentials proposed, and r²SCAN+rVV10, optB88-vdW and RPBE are single points on those structures. optB88-vdW is close kin to rev-vdW-DF2, so their agreement shows little, and RPBE has no dispersion, so it binds large fragments too weakly. A star marks what is adsorbed. Each fragment is alone in its cell on a clean face, where a film that grows is crowded and rough. Energies are electronic, with no zero-point energy unless they say so. The slab is Rh64, with its lowest 32 atoms held, in a cell of 1.01 nm² by 22.5 Å, with a dipole correction. Its k-mesh is 2×2 shifted for structures and 3×3 shifted for energies, which are extrapolated from a Gaussian smearing of 0.2 eV. Each energy had a search for lower electronic states. rev-vdW-DF2's also tested for a magnet, and the other methods have spin only where it found one. Free molecules and solids were relaxed in rev-vdW-DF2 too, in cells and meshes of their own, and each method has one cutoff for them and the slab. Atoms count as bonded within 1.22 times the sum of their covalent radii plus 0.1 Å, and hollows of different stacking aren't told apart. Wavenumbers are with the slab held still, so by the reduced mass the stretch of a bond to one of its atoms is too low, by up to about half where that atom is much the lighter.", "search": "The learned potential PET-MAD relaxed 40 starts, which were made by bringing the free molecule down onto the face, and as that could put its centre on the slab, 24 more that were docked. It then tried 16 changes to the lowest. Another learned potential relaxed 48 more starts. DFT relaxed 3 of the proposed structures.", "known_errors": ["Against 9 binding energies of H, O and small molecules on Ru, Rh and Ir, derived from measurements, the mean absolute error was 0.33 eV (29% of the mean size) in rev-vdW-DF2, 0.49 (43%) in r²SCAN+rVV10, 0.33 (29%) in optB88-vdW and 0.29 (25%) in RPBE. In rev-vdW-DF2, all of them were too strong. RPBE's error is mostly that of NH₃ and two alkanes, which it binds too weakly or not at all. In rev-vdW-DF2, 7 differences between them of over 0.2 eV (0.61 on average) were 25% off, and 100% had the right sign. So rev-vdW-DF2 missed our pass mark (0.2 eV and 25%, with differences under 50% off and 85% right in sign). Trends between faces are barely tested. No measured case had a halogen, a precursor or a large ligand, or was on Mo or a compound.", "A random 75 early fragments were searched again, about three times as hard and from another seed. In rev-vdW-DF2 that found a state over 0.1 eV lower (3% of a mean formation energy) in 6 of them, by at most 0.8 eV. The larger ones among them had had about 50 to 65 starts on PET-MAD, where later ones have 112."], "adsorption_energy_eV": {"reaction": "O2(g) → O2*", "unpaired_electrons_in_the_gas": 2, "rev-vdW-DF2": -1.7, "r²SCAN+rVV10": -1.71, "optB88-vdW": -1.73, "RPBE": -0.92, "range": "0.81 eV, 53% of their mean size (0.03 eV without RPBE)", "signs": "agree"}, "formation_energy_eV": {"reaction": "2 H2O(g) → O2* + 2 H2(g)", "rev-vdW-DF2": 3.15, "r²SCAN+rVV10": 3.26, "optB88-vdW": 3.04, "RPBE": 3.8, "range": "0.76 eV, 23% of their mean size (0.22 eV without RPBE)", "signs": "agree"}, "desorption": {"about": "Whole, by detailed balance with an ideal gas, assuming that every collision sticks with no barrier, on 15 sites a nm². It may react sooner. The adsorbate's atoms vibrate harmonically on a rigid slab, with imaginary modes and those under 50 cm⁻¹ raised to that, which understates the entropy of what is loosely bound.", "°C": [200, 300, 400], "rev-vdW-DF2_zero_point_change_on_adsorbing_eV": 0.04, "free_energy_of_adsorption_at_10_Pa_eV": {"rev-vdW-DF2": [-0.48, -0.23, 0.02], "r²SCAN+rVV10": [-0.49, -0.24, 0.0], "optB88-vdW": [-0.51, -0.26, -0.02], "RPBE": [0.3, 0.54, 0.79]}, "log10_rate_constant_per_s": {"rev-vdW-DF2": [-1.0, 2.1, 4.2], "r²SCAN+rVV10": [-1.1, 2.0, 4.1], "optB88-vdW": [-1.3, 1.8, 3.9], "RPBE": [7.3, 8.9, 10.0], "range": [8.6, 7.1, 6.1], "range_without_RPBE": [0.3, 0.3, 0.3]}}, "in_rev-vdW-DF2": {"bonded": "O to 2 Rh; O to 1 Rh", "bonds_to_the_slab_Å": {"O1–Rh(s)": [2.09, 2.1], "O2–Rh(s)": [1.96]}, "own_bonds_Å": {"O1–O2": 1.43}, "bader_charge_e": -0.73, "bader_charges_e": {"O1": -0.39, "O2": -0.35}, "work_function_eV": {"clean": 5.43, "with_it": 5.67}, "d_band_centre_of_the_bonded_atoms_when_clean_eV": -1.77, "largest_move_of_a_slab_atom_Å": 0.09, "wavenumbers_cm-1": "149 216 278 383 474 662", "poses_and_their_eV_above_it_on_the_structures_mesh": [["O to 2 Rh; O to 1 Rh", 0.0], ["O to 1 Rh (×2)", 0.11]], "structure_Å": "O1 0.00 0.00 1.66; O2 0.01 1.41 1.90; Rh(s) 1.35 -0.26 0.07; Rh(s) -1.33 -0.25 0.07; Rh(s) 0.00 2.13 0.07"}, "doubts": ["Some of these results are doubtful; see the notes after them."], "notes_on_the_results": {"doubts": ["In DFT 1 of its 3 starts didn't stay whole, and the lowest of those became 2 O*, so this minimum may be a high and short-lived one, whose energy is no guide to how strongly the face binds it."]}, "run_times": ["a search for a fragment's poses with the learned potential PET-MAD (66 atoms): 126 s on 16 vCPUs (AMD EPYC).", "relaxations with a learned potential, and not DFT (66 atoms): 7 s on one shared H100.", "rev-vdW-DF2 relaxation of a slab, 4 runs (64 to 66 atoms): 27 to 111 s each on 16 vCPUs (AMD EPYC).", "rev-vdW-DF2 single point on a slab, with a search for lower electronic states, 3 runs (64 to 66 atoms): 21 to 254 s each on 16 vCPUs (AMD EPYC).", "r²SCAN+rVV10 single point on a slab, with a search for lower electronic states, 2 runs (64 to 66 atoms): 94 to 103 s each on 16 vCPUs (AMD EPYC).", "optB88-vdW single point on a slab, with a search for lower electronic states, 2 runs (64 to 66 atoms): 34 to 43 s each on 16 vCPUs (AMD EPYC).", "RPBE single point on a slab, with a search for lower electronic states, 2 runs (64 to 66 atoms): 26 to 32 s each on 16 vCPUs (AMD EPYC).", "rev-vdW-DF2 force constants of an adsorbate by finite differences in the DFT code (66 atoms): 125 s on 16 vCPUs (AMD EPYC)."]}